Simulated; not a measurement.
{"formula": "Ti", "space_group": "P6_3/mmc", "property": "relaxed structure and ground state", "method": {"name": "PBE0", "program": "dft", "in_general": "The crystal is relaxed with density functional theory in a plane-wave PAW code, using PBE0, a hybrid functional with a quarter of exact exchange, with spin. DFT starts from a learned potential's guess (PET-MAD or PET-OMat) where that lies near the starting structure, and from the starting structure too where the guess goes far. A few collinear magnetic orders are tried wherever a moment survives, and the relaxation keeps the starting symmetry unless such an order lowers it. All this is at 0 K, for perfectly ordered crystals, without zero-point energy, spin–orbit coupling, a Hubbard U or long-range dispersion forces. Here r²SCAN relaxes each crystal first and searches its magnetic orders. PBE0 then relaxes it again on a coarser k-mesh, and its energy is corrected to the usual mesh by the change that r²SCAN shows between the two. In HSE06, where we tested it, that leaves an error of about 2 meV per atom in an insulator, and up to 20 in a metal. Where both functionals give a crystal no moments and a gap of over 0.15 eV, and r²SCAN shows that the coarser mesh displaces its structure, that is corrected in the same way."}, "notes": ["PBE0 began from r²SCAN's result, and ran on a coarser k-mesh. Its energy is corrected to the usual mesh by the change that r²SCAN shows between the two, which in a metal leaves it uncertain by 5 to 20 meV per atom."], "values": {"volume_Å3_per_atom": 17.16, "density_g_per_cm3": 4.63, "formation_energy_eV_per_atom": 0.038, "band_gap_eV": 0.0, "magnetic_order": "none"}, "structure": {"cell": {"a": 2.925, "c": 4.633}, "sites": [["Ti", "2c", "1/3", "2/3", 0.25]], "relaxed_in": "PBE0", "starting_structure": "a measured one from the Crystallography Open Database", "before_relaxation": {"space_group": "P6_3/mmc", "cell": {"a": 2.95, "c": 4.686}, "sites": [["Ti", "2c", "1/3", "2/3", 0.25]]}}, "measured": ["Measured at an unlisted temperature: a = 2.950 Å and c = 4.686 Å (Acta Geologica Sinica 87, 1275, 2013; COD 9017383). The relaxed volume is 2.8% smaller."], "notes_on_the_results": {"notes": ["Relaxed Ti: space group P6_3/mmc, 2 atoms in the primitive cell, 17.16 Å³ per atom, 4.63 g/cm³", "Neighbours: Ti has 12 Ti (6 at 2.87 and 6 at 2.92 Å) [anticuboctahedron].", "Formation energy: 0.038 eV per atom, from ω-Ti (space group P6/mmm, ferrimagnetic in the lowest state that our search found in PBE0, unlike the real metal; PBE0 puts this form 38 meV per atom lower than hcp Ti).", "Magnetism: no moments. No lower state with moments came from a search in r²SCAN, or from a start with high spins in PBE0.", "r²SCAN had relaxed the crystal to 17.30 Å³ per atom.", "Band gap (PBE0): none, so it is a metal."]}, "run_times": {"this_calculation": ["r²SCAN single point, 5 runs (2 atoms): from 3 s (1,764 k-points, light settings) to 17 s (7,406 k-points) on 4 vCPUs (Intel Xeon), summing to 34 s.", "r²SCAN relaxation, 2 runs (2 atoms): 5 s (3,179 k-points, 6 steps) and 10 s (7,406 k-points, 4 steps) on 4 vCPUs (Intel Xeon).", "PBE0 single point, 3 runs (2 atoms, 1,521 k-points): from 59 s to 5.1 min (spin-polarised) on 16 vCPUs, summing to 7.8 min.", "PBE0 relaxation (2 atoms, 1,521 k-points, 4 steps): 93 s on 16 vCPUs (AMD EPYC).", "Together these used 2.5 vCPU-hours."]}}